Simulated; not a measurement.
{"formula": "La3MgAlS7", "space_group": "P6_3", "property": "elastic stiffness", "method": {"name": "r²SCAN, from the stresses under strains of about 1% with the atoms relaxed, at 0 K", "program": "dft", "known_error": "In our tests of r²SCAN on semiconductors and insulators without moments, the bulk modulus was typically 6% from the measured one (167 crystals), and the shear modulus 4%, mostly too high (57)."}, "notes": ["The constants are the independent ones, in Voigt's notation, with x along a and y in the plane of a and b.", "The first three moduli are a polycrystal's, as Hill's means of Reuss's and Voigt's bounds, and they give the sound speeds and the Debye temperature. The hydrostatic bulk modulus is a single crystal's, in the limit of zero pressure. The minimum conductivity is Cahill's estimate of what vibrations alone would carry in the same solid fully disordered, at high temperature, and isn't the crystal's.", "An elastically stable crystal can still have unstable vibrations.", "The remaining notes are on the crystal's structure and ground state.", "The gap in r²SCAN is typically 20 to 30% too narrow, by our tests."], "structure": {"cell": {"a": 10.251, "c": 6.116}, "sites": [["La", "6c", 0.1396, 0.376, 0], ["Mg", "2a", 0, 0, 0.2909], ["Al", "2b", "1/3", "2/3", 0.4201], ["S", "2b", "1/3", "2/3", 0.7834], ["S", "6c", 0.0886, 0.234, 0.5473], ["S", "6c", 0.1031, 0.5833, 0.2743]], "relaxed_in": "r²SCAN", "starting_structure": "a calculated one from the Materials Project"}, "values": {"bulk_modulus_GPa": 59.0, "shear_modulus_GPa": 31.0, "young_modulus_GPa": 79.0, "poisson_ratio": 0.28, "elastically_stable": true, "elastic_constants_GPa": {"C11": 110, "C12": 35.6, "C13": 45.9, "C33": 67.1, "C44": 37.0}, "density_g_per_cm3": 4.13, "hydrostatic_bulk_modulus_GPa": 57.8, "bulk_modulus_bounds_GPa": [57.8, 60.3], "shear_modulus_bounds_GPa": [29.0, 32.9], "universal_anisotropy_index": 0.73, "bulk_over_shear_modulus": 1.91, "young_moduli_along_x_y_z_GPa": [78.7, 78.7, 38.2], "linear_compressibilities_along_x_y_z_per_TPa": [3.8, 3.8, 9.7], "longitudinal_sound_speed_km_per_s": 4.93, "transverse_sound_speed_km_per_s": 2.74, "mean_sound_speed_km_per_s": 3.05, "debye_temperature_K": 318, "minimum_lattice_thermal_conductivity_W_per_m_K": 0.71}, "ground_state": {"method": "r²SCAN", "program": "dft", "energy_above_hull_meV_per_atom": 0, "magnetic_order": "none"}, "run_times": {"this_property": ["r²SCAN relaxation in a fixed cell for the elastic constants, 3 runs (24 atoms, 45 k-points): from 67 s (3 steps) to 3.1 min (5 steps) on 4 vCPUs (Intel Xeon), summing to 5.6 min.", "r²SCAN relaxation in a fixed cell for the elastic constants, 2 runs (24 atoms, 45 k-points, 4 steps): 37 to 51 s each on 16 vCPUs (AMD EPYC).", "Together these used 46 vCPU-minutes."]}}